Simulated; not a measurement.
{"material": "amorphous Al₈₈Hf₁₂ oxide", "nominal_atomic_percent": {"Al": 34.38, "Hf": 4.69, "O": 60.94}, "how_its_cells_were_made": "The learned potential PET-MAD-S 1.6 cooled 6 melts of about 99 atoms (starting temperature 3000 to 3400 K) at 67 to 75 K/ps, with its pressure corrected to DFT's, to 45% of their starting temperature, and then to 300 K in a few ps. VASP, in r²SCAN+rVV10 without spin, then relaxed each glass's atoms and volume at 0 K. Springs kept the hot anions from pairing. So fast a quench leaves more disorder than a real glass has, and the composition may really crystallise or unmix.", "cells": 6, "density": {"method": "The volume that VASP's r²SCAN+rVV10 gave after the learned potential's quench.", "known_error": "It was 4% from the measured density (root mean square) in 45 oxide glasses and dense films.", "g_per_cm3": 4.17}, "thermal_conductivity": {"method": "Calculated by the harmonic theory of Allen and Feldman, in r²SCAN+rVV10 without spin, by our plane-wave PAW DFT code. That relaxed each cell's atoms again at its volume, to 0.003 eV/Å, and found its force constants by perturbation theory, at 500 eV and Γ. They were interpolated to 4×4×4 wavevectors, with the long-ranged forces of the Born charges. A mode's diffusivity sums its couplings to the others by the heat flux, and we gave that sum's delta function a Gaussian's standard deviation of 1.5 to 1.6 meV, which is four spacings of the lower half of the modes. The modes have Bose–Einstein statistics, and the structure is frozen at every temperature. Anharmonicity, the long free paths of sound waves, any electrons' heat and a film's interfaces are left out.", "known_error": "It usually reads low, and it failed its check on films. For about 55 bulk oxide glasses at room temperature, it gave a median 0.8 of the measured value, and 0.65 to 1.1 for eight in ten. About a quarter of those were measured as diffusivities, which we multiplied by our own heat capacities. For 19 oxide and nitride films the median was 0.8 too, but that range was 0.5 to 1.6, and it predicted the changes between one laboratory's films no better than assuming none. In–Zn and In–Ga–Zn oxides read 0.45 to 0.75, and no oxide of Hf or Zr could be checked. Other temperatures are nearly unchecked, and the cold values can be much lower still, as Si₃N₄'s was at 100 K.", "numerical_tests": "In tests on three to fourteen oxide cells each, other k-points, a higher cutoff or HSE06 moved the value at 300 K by under 2%. Twice the atoms moved Al₂O₃'s by 2%, and SiO₂'s by −1 ± 8%. VASP's force constants, with our own sum, agreed within 3% in two cells.", "at_300_k_w_per_m_k": 1.27, "its_standard_error_over_the_cells": 0.02, "by_cell_at_300_k_w_per_m_k": {"1": 1.27, "2": 1.24, "3": 1.28, "4": 1.18, "5": 1.35, "6": 1.3}, "thermal_diffusivity_at_300_k_mm2_per_s": 0.511, "by_temperature_w_per_m_k": {"100 K": 0.457, "150 K": 0.742, "200 K": 0.97, "250 K": 1.14, "300 K": 1.27, "400 K": 1.43, "500 K": 1.53, "600 K": 1.59}}, "minimum_thermal_conductivity": {"method": "Cahill and Pohl's formula, for comparison, with the speeds of sound from Voigt's averages of VASP's r²SCAN+rVV10 elastic constants. For those a learned potential proposed how the ions follow a strain.", "known_error": "For about 75 oxides and nitrides, the value at 300 K was a median 1.0 times the measured one, and 0.7 to 1.6 for eight in ten. Such cells' Young's moduli average about a fifth under the measured ones, so the speeds are probably a tenth low.", "longitudinal_and_transverse_speeds_km_per_s": [7.2, 3.89], "at_300_k_w_per_m_k": 1.3, "at_high_temperature_w_per_m_k": 1.7}, "thermodynamics": {"method": "Our harmonic sums over the same r²SCAN+rVV10 modes of our DFT code, at constant volume.", "known_error": "They weren't checked against measurements. They leave out anharmonicity, expansion, the glass transition and the configurational entropy.", "heat_capacity_j_per_g_k": {"100 K": 0.178, "150 K": 0.309, "200 K": 0.425, "250 K": 0.521, "300 K": 0.597, "400 K": 0.701, "500 K": 0.763, "600 K": 0.802}, "vibrational_entropy_at_300_k_j_per_k_and_mole_of_atoms": 13.9, "zero_point_energy_mev_per_atom": 88.2}, "vibrations": {"method": "Our sums over the same harmonic r²SCAN+rVV10 modes and Allen–Feldman diffusivities of our DFT code, with the cells pooled. A participation ratio is 1 where all atoms share a mode's energy equally.", "known_error": "They weren't checked against measurements. In four cells of various glasses, VASP's wavenumbers agreed within about 5 cm⁻¹ (root mean square). So small a cell describes the lowest band poorly, and overstates a localised mode's participation ratio.", "columns": ["per cent of the modes", "their mean diffusivity in mm²/s", "per cent of the conductivity at 300 K", "their mean participation ratio at Γ", "per cent of the infrared intensity at Γ, by the Born charges of every cell"], "by_wavenumber_per_cm": {"0 to 100": [3.3, 0.901, 8.9, 0.15, 0.5], "100 to 200": [10.9, 0.555, 17.2, 0.35, 2.6], "200 to 300": [14.3, 0.591, 22.4, 0.49, 5.8], "300 to 400": [14.4, 0.57, 19.5, 0.49, 9.8], "400 to 500": [12.8, 0.499, 13.1, 0.46, 13.4], "500 to 600": [12.0, 0.412, 8.6, 0.41, 17.3], "600 to 700": [10.8, 0.316, 4.8, 0.36, 20.0], "700 to 800": [10.0, 0.259, 2.9, 0.29, 17.8], "800 to 900": [8.2, 0.28, 2.0, 0.24, 9.6], "900 to 1000": [3.1, 0.23, 0.5, 0.1, 2.9], "1000 to 1100": [0.2, 0.074, 0.0, 0.02, 0.3], "1100 to 1200": [0.1, 0.026, 0.0, 0.02, 0.1]}}, "dielectric_response": {"method": "Perturbation theory in r²SCAN+rVV10 by our DFT code, on a shifted 2×2×2 mesh, with the ions' part from the harmonic modes at Γ. One soft mode can dominate that part in a cell, so these are medians over every cell.", "known_error": "These weren't themselves checked against measurements. In 356 oxide cells both constants were a median 2% above those of a method in VASP, whose static constant erred by about 25% against measured oxides. That one was 1.6 to 1.8 times too high for five of nine films with much La or Zr, and only 0.4 to 0.6 of the four highest measured constants, those of Nb₂O₅, SrTa₂O₆, LaLuO₃ and a bismuth borate.", "electronic_dielectric_constant": 3.02, "static_dielectric_constant": 9.91, "mean_born_charges_e": {"Al": 2.81, "Hf": 4.46, "O": -1.93}}, "run_times": ["r²SCAN+rVV10 relaxation, perturbation theory with a field and Allen–Feldman sums in our DFT code, 6 runs (97 to 100 atoms): 324 to 419 s each on 16 vCPUs (AMD EPYC)."]}